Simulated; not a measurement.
{"formula": "Pd5BiSe", "space_group": "P4/mmm", "property": "relaxed structure and formation energy", "method": {"name": "r²SCAN", "program": "dft", "known_error": "On compounds other than oxides and halides in our tests, it missed measured formation enthalpies by 0.06 eV per atom and volumes by 1.6% on average. Its competing phases and elements may have used any of our builds. Put on one zero, their energies agreed within 0.13 meV per atom in nine of ten, but about one magnetic run in fifty ended in another state."}, "notes": ["A learned potential took the relaxation's first steps, and DFT finished it. No distortion of lower symmetry was looked for, except any that an order of spins or orbitals brings, so the crystal may be unstable against one.", "The values with spin–orbit coupling rest on a further run, with no atom moved. All the others leave it out. In our tests on four compounds of Pb, formation energies lay 0.12 eV per atom below measured enthalpies on average without the coupling, and 0.03 below with it.", "The hull is built from a list of measured and predicted phases of these elements, in the same method. Most of those were relaxed by a learned potential and then loosely by DFT, which in a few left the potential's cell as it was.", "In our tests the cohesive energies of 22 transition metals missed by 0.4 eV per atom on average, and a compound carries its elements' errors in proportion.", "Without spin–orbit coupling, which lowers free atoms of Tl, Pb, Bi and Po, the cohesive energy is too high.", "The states at the Fermi level are averaged over about 0.1 eV.", "A label such as Pd1 counts that element's sites, in the structure's order.", "The formation energy is relative to fcc Pd (ferromagnetic in r²SCAN, unlike the real metal; the moments lower that metal by about 10 meV per Pd atom), rhombohedral Bi and trigonal Se.", "Our list of phases has no other structure of this formula, so none was compared."], "values": {"formation_energy_eV_per_atom": -0.217, "energy_above_hull_meV_per_atom": 47, "cohesive_energy_eV_per_atom": 3.83, "band_gap_eV": 0.0, "states_at_fermi_level_per_eV_per_atom": 0.58, "unenhanced_sommerfeld_coefficient_mJ_per_K2_per_mol_of_atoms": 1.37, "density_g_per_cm3": 11.14, "volume_Å3_per_atom": 17.46, "magnetic_order": "none", "formation_energy_with_spin_orbit_eV_per_atom": -0.181, "band_gap_with_spin_orbit_eV": 0.0, "states_at_fermi_level_with_spin_orbit_per_eV_per_atom": 0.62, "dimensions_of_bonding": 3, "is_polar": false, "nearest_neighbours_Å": {"Pd–Se": 2.56, "Pd–Bi": 2.91, "Pd–Pd": 2.91}, "neighbours": {"Pd1": "8 Pd at 2.91 Å and 4 Bi at 2.95 Å [cuboctahedron]", "Pd2": "2 Se at 2.56 Å (109° apart), 7 Pd (2 at 2.91, 4 at 2.95 and 1 at 2.98 Å) and 2 Bi at 2.91 Å", "Bi": "12 Pd (8 at 2.91 and 4 at 2.95 Å) [cuboctahedron]", "Se": "8 Pd at 2.56 Å [SePd₈ cube]"}, "lowest_mixture_of_other_formulas": [{"formula": "Pd5Bi", "space_group": "C2/m", "share_of_atoms": 0.371, "formation_energy_eV_per_atom": -0.195, "structure_is_from": "Alexandria"}, {"formula": "Pd3Bi", "space_group": "Pmma", "share_of_atoms": 0.324, "formation_energy_eV_per_atom": -0.239, "structure_is_from": "the Materials Project"}, {"formula": "Pd17Se15", "space_group": "Pm-3m", "share_of_atoms": 0.305, "formation_energy_eV_per_atom": -0.375, "structure_is_from": "the Materials Project"}], "energy_above_that_mixture_meV_per_atom": 47}, "structure": {"cell": {"a": 4.168, "c": 7.034}, "sites": [["Pd", "1a", 0, 0, 0], ["Pd", "4i", 0, 0.5, 0.2883], ["Bi", "1c", 0.5, 0.5, 0], ["Se", "1b", 0, 0, 0.5]], "relaxed_in": "r²SCAN", "before_relaxation": {"source": "a calculated one from the Alexandria database", "space_group": "P4/mmm", "cell": {"a": 4.198, "c": 7.125}, "sites": [["Pd", "1a", 0, 0, 0], ["Pd", "4i", 0, 0.5, 0.2899], ["Bi", "1c", 0.5, 0.5, 0], ["Se", "1b", 0, 0, 0.5]]}}, "notes_on_the_results": {"notes": ["No lower state came from starting with parallel spins."]}, "run_times": {"relaxation_and_ground_state": ["The learned potential PET-MAD, first guess at the structure, which DFT may not use (7 atoms): 12 s on 4 vCPUs (Intel Xeon).", "r²SCAN single point, 5 runs (7 atoms): from 9 s (294 k-points, light settings) to 19 s (720 k-points) on 4 vCPUs (AMD EPYC), summing to 72 s.", "r²SCAN relaxation (7 atoms, 294 k-points, 6 steps): 19 s on 4 vCPUs (AMD EPYC).", "r²SCAN relaxation (7 atoms, 720 k-points, 5 steps): 12 s on 16 vCPUs (AMD EPYC).", "r²SCAN single point with band energies (7 atoms, 384 k-points, bands at 186 k-points): 16 s on 4 vCPUs (AMD EPYC).", "r²SCAN single point with density of states (7 atoms, 144 k-points, 1,152-point k-mesh for the density of states): 19 s on 4 vCPUs (AMD EPYC).", "r²SCAN+SOC single point with density of states (7 atoms, 144 k-points, 1,152-point k-mesh for the density of states): 14 s on 16 vCPUs (AMD EPYC).", "Together these used 16 vCPU-minutes."]}}